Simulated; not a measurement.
{"material": "amorphous Si₀.₈Al₀.₂O₀.₇₆N₀.₇₆ on 4H-SiC", "family": "amorphous insulators on GaN and silicon carbide", "design": {"channel": "4H-SiC", "host": "Si", "guest": "Al", "share": 0.2, "nitrogen": 0.5}, "what": "one periodic stack of amorphous Si₀.₈Al₀.₂O₀.₇₆N₀.₇₆ and 4H-SiC(0001), with two interfaces", "formula": "Al10C120H24N42O42Si159", "method": "Quenched from the melt with the learned potential PET-MAD, and partly relaxed in r²SCAN with the channel's inner planes held. The barriers use this stack's line-up, HSE06 edges for the channel, and dielectric-dependent PBE0 edges for the vibrating glass. The channel is two mirrored halves, whose backs are capped with hydrogen and face each other across a gap.", "check_against_measurements": {"summary": "Barriers for holes were compared with 18 photoemission values from three groups, mostly of simple oxides on GaN. A change of insulator within one group's values was 0.63 eV off, against 1.03 eV for predicting no change, but among the metal oxides alone it was hardly better than predicting no change. Barriers for electrons failed the same check (1.6 eV off, no better than no change), and oxynitrides, the interface's own dipole and the other properties are unchecked.", "properties": {"barrier for holes": {"bar": "missed, with an error in a change of 0.63 eV, where 0.5 was allowed and predicting no change gives 1.03", "least_change_taken_as_resolved": "0.65 eV"}}, "failed": {"barrier for electrons": "an error in a change of 1.63 eV, against a bar of 0.50 and 1.60 for predicting no change"}}, "known_limit": "Against 12 measured cases on GaN and SiC, ten of this method's conduction edges were within about 0.8 eV, as often high as low. MgO's was about 3 eV too low, and that of an oxide of Al and Ti 1.5 eV too high. So a change in the barrier for electrons between insulators was no better than predicting none.", "caveats": ["By our own rule, a cell is partly crystallised if its cations' strongest Bragg peak is over half a perfect crystal's. Glassy ones have 0.15 to 0.4 of it, and some lie between.", "The hybrid's gaps of these glasses can miss those of real films by about 2 eV either way. Silica's is 9.9 eV against a measured 8.9 (Afanas'ev and Stesmans, 2000), and MgO's barriers on GaN are 2.3 eV for holes and 0.1 for electrons, against a measured 1.2 and 2.8 (Supardan and colleagues, 2019)."], "against_photoemission": "This very pair wasn't compared. In the check's SiO₂ on 4H-SiC, the insulator's conduction edge over the channel's valence edge is 0.13 eV above one group's measured value, and the barrier for holes is 0.88 eV above one group's measured value. Nitrogen moves the valence edge, and this design may miss by another amount.", "quench_ps": 13.8, "partly_crystallised": false, "strongest_bragg_peak_of_the_cations": 0.158, "barriers_ev": {"electrons": 2.324, "holes": 0.648}, "r2scan_gap_at_one_k_point_ev": 1.985, "largest_force_left_ev_angstrom": 0.616, "structure_from_learned_potential": {"lattice_angstrom": [[9.228, 5.328, 0.0], [-9.228, 5.328, 0.0], [0.0, 0.0, 46.904]], "sites_fractional": [["Si", 0.9972, 0.5054, 0.5862], ["Si", 0.1653, 0.8416, 0.5835], ["Si", 0.9962, 0.008, 0.5845], ["Si", 0.1658, 0.3479, 0.5868], ["Si", 0.3363, 0.6791, 0.586], ["Si", 0.3334, 0.1804, 0.5842], ["Si", 0.5043, 0.5089, 0.583], ["Si", 0.6715, 0.8393, 0.5839], ["Si", 0.4984, 0.0049, 0.5824], ["Si", 0.6616, 0.3363, 0.5833], ["Si", 0.8358, 0.6681, 0.5842], ["Si", 0.8284, 0.1678, 0.5836], ["C", 0.1665, 0.6719, 0.5717], ["C", 0.3331, 0.0095, 0.5712], ["C", 0.1648, 0.1763, 0.5726], ["C", 0.3358, 0.5094, 0.5726], ["C", 0.5019, 0.8388, 0.5714], ["C", 0.4992, 0.3417, 0.5696], ["C", 0.6695, 0.6718, 0.5707], ["C", 0.8323, 0.0045, 0.5694], ["C", 0.664, 0.171, 0.5701], ["C", 0.833, 0.5019, 0.5711], ["C", 0.9982, 0.8395, 0.5712], ["C", 0.9981, 0.3389, 0.5721], ["Si", 0.1664, 0.667, 0.531], ["Si", 0.3333, 0.0019, 0.5305], ["Si", 0.166, 0.1688, 0.5312], ["Si", 0.3335, 0.5015, 0.5311], ["Si", 0.5002, 0.8338, 0.5306], ["Si", 0.4999, 0.3349, 0.5299], ["Si", 0.6673, 0.6674, 0.5303], ["Si", 0.8331, 0.0005, 0.53], ["Si", 0.6664, 0.1673, 0.5301], ["Si", 0.8339, 0.5002, 0.5307], ["Si", 0.9993, 0.8343, 0.5306], ["Si", 0.9999, 0.3344, 0.5312], ["C", 0.1667, 0.5, 0.5173], ["C", 0.3333, 0.8333, 0.5173], ["C", 0.1667, 1.0, 0.5173], ["C", 0.3333, 0.3333, 0.5173], ["C", 0.5, 0.6667, 0.5173], ["C", 0.5, 0.1667, 0.5173], ["C", 0.6667, 0.5, 0.5173], ["C", 0.8333, 0.8333, 0.5173], ["C", 0.6667, 1.0, 0.5173], ["C", 0.8333, 0.3333, 0.5173], ["C", 0.0, 0.6667, 0.5173], ["C", 0.0, 0.1667, 0.5173], ["Si", 0.1667, 0.5, 0.4769], ["Si", 0.3333, 0.8333, 0.4769], ["Si", 0.1667, 1.0, 0.4769], ["Si", 0.3333, 0.3333, 0.4769], ["Si", 0.5, 0.6667, 0.4769], ["Si", 0.5, 0.1667, 0.4769], ["Si", 0.6667, 0.5, 0.4769], ["Si", 0.8333, 0.8333, 0.4769], ["Si", 0.6667, 1.0, 0.4769], ["Si", 0.8333, 0.3333, 0.4769], ["Si", 0.0, 0.6667, 0.4769], ["Si", 0.0, 0.1667, 0.4769], ["C", 0.1667, 0.6667, 0.4635], ["C", 0.3333, 0.0, 0.4635], ["C", 0.1667, 0.1667, 0.4635], ["C", 0.3333, 0.5, 0.4635], ["C", 0.5, 0.8333, 0.4635], ["C", 0.5, 0.3333, 0.4635], ["C", 0.6667, 0.6667, 0.4635], ["C", 0.8333, 0.0, 0.4635], ["C", 0.6667, 0.1667, 0.4635], ["C", 0.8333, 0.5, 0.4635], ["C", 0.0, 0.8333, 0.4635], ["C", 0.0, 0.3333, 0.4635], ["Si", 0.1667, 0.6667, 0.4232], ["Si", 0.3333, 0.0, 0.4232], ["Si", 0.1667, 0.1667, 0.4232], ["Si", 0.3333, 0.5, 0.4232], ["Si", 0.5, 0.8333, 0.4232], ["Si", 0.5, 0.3333, 0.4232], ["Si", 0.6667, 0.6667, 0.4232], ["Si", 0.8333, 0.0, 0.4232], ["Si", 0.6667, 0.1667, 0.4232], ["Si", 0.8333, 0.5, 0.4232], ["Si", 0.0, 0.8333, 0.4232], ["Si", 0.0, 0.3333, 0.4232], ["C", 1.0, 0.5, 0.4099], ["C", 0.1667, 0.8333, 0.4099], ["C", 0.0, 0.0, 0.4099], ["C", 0.1667, 0.3333, 0.4099], ["C", 0.3333, 0.6667, 0.4099], ["C", 0.3333, 0.1667, 0.4099], ["C", 0.5, 0.5, 0.4099], ["C", 0.6667, 0.8333, 0.4099], ["C", 0.5, 1.0, 0.4099], ["C", 0.6667, 0.3333, 0.4099], ["C", 0.8333, 0.6667, 0.4099], ["C", 0.8333, 0.1667, 0.4099], ["Si", 1.0, 0.5, 0.3695], ["Si", 0.1667, 0.8333, 0.3695], ["Si", 0.0, 0.0, 0.3695], ["Si", 0.1667, 0.3333, 0.3695], ["Si", 0.3333, 0.6667, 0.3695], ["Si", 0.3333, 0.1667, 0.3695], ["Si", 0.5, 0.5, 0.3695], ["Si", 0.6667, 0.8333, 0.3695], ["Si", 0.5, 1.0, 0.3695], ["Si", 0.6667, 0.3333, 0.3695], ["Si", 0.8333, 0.6667, 0.3695], ["Si", 0.8333, 0.1667, 0.3695], ["C", 0.1667, 0.6667, 0.3561], ["C", 0.3333, 0.0, 0.3561], ["C", 0.1667, 0.1667, 0.3561], ["C", 0.3333, 0.5, 0.3561], ["C", 0.5, 0.8333, 0.3561], ["C", 0.5, 0.3333, 0.3561], ["C", 0.6667, 0.6667, 0.3561], ["C", 0.8333, 0.0, 0.3561], ["C", 0.6667, 0.1667, 0.3561], ["C", 0.8333, 0.5, 0.3561], ["C", 0.0, 0.8333, 0.3561], ["C", 0.0, 0.3333, 0.3561], ["H", 0.1667, 0.6667, 0.3333], ["H", 0.3333, 0.0, 0.3333], ["H", 0.1667, 0.1667, 0.3333], ["H", 0.3333, 0.5, 0.3333], ["H", 0.5, 0.8333, 0.3333], ["H", 0.5, 0.3333, 0.3333], ["H", 0.6667, 0.6667, 0.3333], ["H", 0.8333, 0.0, 0.3333], ["H", 0.6667, 0.1667, 0.3333], ["H", 0.8333, 0.5, 0.3333], ["H", 0.0, 0.8333, 0.3333], ["H", 0.0, 0.3333, 0.3333], ["Si", 0.9934, 0.498, 0.9985], ["Si", 0.1641, 0.8354, 0.0015], ["Si", 0.9989, 0.0028, 0.0012], ["Si", 0.1644, 0.3446, 0.9964], ["Si", 0.3259, 0.667, 0.9982], ["Si", 0.3338, 0.1701, 0.0009], ["Si", 0.5037, 0.5057, 0.001], ["Si", 0.6674, 0.8354, 0.0011], ["Si", 0.4936, 0.9993, 0.9993], ["Si", 0.6632, 0.33, 0.9994], ["Si", 0.8351, 0.6724, 0.0008], ["Si", 0.8318, 0.1626, 0.0009], ["C", 0.1613, 0.6651, 0.0135], ["C", 0.3309, 0.0016, 0.0148], ["C", 0.1665, 0.1738, 0.012], ["C", 0.334, 0.5046, 0.0122], ["C", 0.4959, 0.8326, 0.0121], ["C", 0.501, 0.3372, 0.0138], ["C", 0.6683, 0.6699, 0.0146], ["C", 0.832, 0.9995, 0.0153], ["C", 0.6638, 0.1638, 0.0133], ["C", 0.8295, 0.5005, 0.0123], ["C", 0.9998, 0.8363, 0.0149], ["C", 0.996, 0.3338, 0.0132], ["Si", 0.1657, 0.6659, 0.0535], ["Si", 0.333, 0.0002, 0.0541], ["Si", 0.1667, 0.1688, 0.053], ["Si", 0.3326, 0.5004, 0.053], ["Si", 0.4987, 0.833, 0.0531], ["Si", 0.5005, 0.3341, 0.0538], ["Si", 0.6672, 0.6673, 0.0543], ["Si", 0.8331, 0.9998, 0.0545], ["Si", 0.666, 0.1659, 0.0535], ["Si", 0.8329, 0.4997, 0.0532], ["Si", 0.0002, 0.8339, 0.0543], ["Si", 0.0001, 0.3336, 0.0532], ["C", 0.1667, 0.5, 0.067], ["C", 0.3333, 0.8333, 0.067], ["C", 0.1667, 1.0, 0.067], ["C", 0.3333, 0.3333, 0.067], ["C", 0.5, 0.6667, 0.067], ["C", 0.5, 0.1667, 0.067], ["C", 0.6667, 0.5, 0.067], ["C", 0.8333, 0.8333, 0.067], ["C", 0.6667, 1.0, 0.067], ["C", 0.8333, 0.3333, 0.067], ["C", 0.0, 0.6667, 0.067], ["C", 0.0, 0.1667, 0.067], ["Si", 0.1667, 0.5, 0.1074], ["Si", 0.3333, 0.8333, 0.1074], ["Si", 0.1667, 1.0, 0.1074], ["Si", 0.3333, 0.3333, 0.1074], ["Si", 0.5, 0.6667, 0.1074], ["Si", 0.5, 0.1667, 0.1074], ["Si", 0.6667, 0.5, 0.1074], ["Si", 0.8333, 0.8333, 0.1074], ["Si", 0.6667, 1.0, 0.1074], ["Si", 0.8333, 0.3333, 0.1074], ["Si", 0.0, 0.6667, 0.1074], ["Si", 0.0, 0.1667, 0.1074], ["C", 0.1667, 0.6667, 0.1208], ["C", 0.3333, 0.0, 0.1208], ["C", 0.1667, 0.1667, 0.1208], ["C", 0.3333, 0.5, 0.1208], ["C", 0.5, 0.8333, 0.1208], ["C", 0.5, 0.3333, 0.1208], ["C", 0.6667, 0.6667, 0.1208], ["C", 0.8333, 0.0, 0.1208], ["C", 0.6667, 0.1667, 0.1208], ["C", 0.8333, 0.5, 0.1208], ["C", 0.0, 0.8333, 0.1208], ["C", 0.0, 0.3333, 0.1208], ["Si", 0.1667, 0.6667, 0.1611], ["Si", 0.3333, 0.0, 0.1611], ["Si", 0.1667, 0.1667, 0.1611], ["Si", 0.3333, 0.5, 0.1611], ["Si", 0.5, 0.8333, 0.1611], ["Si", 0.5, 0.3333, 0.1611], ["Si", 0.6667, 0.6667, 0.1611], ["Si", 0.8333, 0.0, 0.1611], ["Si", 0.6667, 0.1667, 0.1611], ["Si", 0.8333, 0.5, 0.1611], ["Si", 0.0, 0.8333, 0.1611], ["Si", 0.0, 0.3333, 0.1611], ["C", 1.0, 0.5, 0.1743], ["C", 0.1667, 0.8333, 0.1743], ["C", 0.0, 0.0, 0.1743], ["C", 0.1667, 0.3333, 0.1743], ["C", 0.3333, 0.6667, 0.1743], ["C", 0.3333, 0.1667, 0.1743], ["C", 0.5, 0.5, 0.1743], ["C", 0.6667, 0.8333, 0.1743], ["C", 0.5, 1.0, 0.1743], ["C", 0.6667, 0.3333, 0.1743], ["C", 0.8333, 0.6667, 0.1743], ["C", 0.8333, 0.1667, 0.1743], ["Si", 1.0, 0.5, 0.2147], ["Si", 0.1667, 0.8333, 0.2147], ["Si", 0.0, 0.0, 0.2147], ["Si", 0.1667, 0.3333, 0.2147], ["Si", 0.3333, 0.6667, 0.2147], ["Si", 0.3333, 0.1667, 0.2147], ["Si", 0.5, 0.5, 0.2147], ["Si", 0.6667, 0.8333, 0.2147], ["Si", 0.5, 1.0, 0.2147], ["Si", 0.6667, 0.3333, 0.2147], ["Si", 0.8333, 0.6667, 0.2147], ["Si", 0.8333, 0.1667, 0.2147], ["C", 0.1667, 0.6667, 0.2282], ["C", 0.3333, 0.0, 0.2282], ["C", 0.1667, 0.1667, 0.2282], ["C", 0.3333, 0.5, 0.2282], ["C", 0.5, 0.8333, 0.2282], ["C", 0.5, 0.3333, 0.2282], ["C", 0.6667, 0.6667, 0.2282], ["C", 0.8333, 0.0, 0.2282], ["C", 0.6667, 0.1667, 0.2282], ["C", 0.8333, 0.5, 0.2282], ["C", 0.0, 0.8333, 0.2282], ["C", 0.0, 0.3333, 0.2282], ["H", 0.1667, 0.6667, 0.251], ["H", 0.3333, 0.0, 0.251], ["H", 0.1667, 0.1667, 0.251], ["H", 0.3333, 0.5, 0.251], ["H", 0.5, 0.8333, 0.251], ["H", 0.5, 0.3333, 0.251], ["H", 0.6667, 0.6667, 0.251], ["H", 0.8333, 0.0, 0.251], ["H", 0.6667, 0.1667, 0.251], ["H", 0.8333, 0.5, 0.251], ["H", 0.0, 0.8333, 0.251], ["H", 0.0, 0.3333, 0.251], ["Si", 0.1695, 0.5342, 0.6364], ["Al", 0.5874, 0.2203, 0.7853], ["O", 0.1451, 0.0033, 0.6615], ["N", 0.6837, 0.6907, 0.7898], ["O", 0.6656, 0.8741, 0.8739], ["N", 0.6361, 0.3072, 0.7191], ["O", 0.7929, 0.4796, 0.6687], ["O", 0.0047, 0.8547, 0.919], ["O", 0.3734, 0.1322, 0.8667], ["N", 0.6086, 0.4049, 0.8722], ["O", 0.6808, 0.8437, 0.7089], ["N", 0.4492, 0.1627, 0.9151], ["O", 0.4353, 0.5237, 0.7673], ["O", 0.5343, 0.5152, 0.621], ["O", 0.1568, 0.8817, 0.8757], ["O", 0.1789, 0.2986, 0.7683], ["N", 0.6562, 0.3043, 0.9632], ["O", 0.5103, 0.4956, 0.8245], ["Si", 0.6232, 0.6769, 0.947], ["Si", 0.7762, 0.7712, 0.6988], ["Si", 0.1468, 0.4888, 0.9489], ["O", 0.1727, 0.3958, 0.6211], ["Al", 0.7494, 0.6685, 0.7549], ["O", 0.3834, 0.0532, 0.7118], ["Si", 0.754, 0.2415, 0.729], ["O", 0.6792, 0.0736, 0.7161], ["O", 0.4967, 0.9975, 0.6189], ["O", 0.3403, 0.338, 0.8949], ["N", 0.9823, 0.4783, 0.9615], ["O", 0.3052, 0.8767, 0.662], ["Al", 0.3752, 0.0912, 0.8302], ["N", 0.4922, 0.3409, 0.6698], ["Si", 0.2768, 0.7635, 0.8115], ["O", 0.1824, 0.2386, 0.6833], ["Si", 0.5544, 0.7154, 0.8865], ["Si", 0.5002, 0.605, 0.7992], ["Al", 0.3191, 0.9877, 0.8938], ["O", 0.3579, 0.7466, 0.708], ["N", 0.3828, 0.6676, 0.8112], ["Si", 0.9061, 0.581, 0.6443], ["N", 0.8012, 0.1406, 0.6193], ["O", 0.7825, 0.497, 0.9217], ["N", 0.9232, 0.3486, 0.8221], ["Si", 0.8306, 0.6809, 0.8043], ["N", 0.1422, 0.4292, 0.9152], ["N", 0.9089, 0.4662, 0.8736], ["N", 0.331, 0.6928, 0.6238], ["Si", 0.299, 0.5873, 0.6967], ["O", 0.3751, 0.9262, 0.8251], ["N", 0.2953, 0.6668, 0.9611], ["Si", 0.4995, 0.3396, 0.6336], ["N", 0.3849, 0.6102, 0.8761], ["N", 0.1375, 0.6372, 0.8334], ["O", 0.2234, 0.4815, 0.7272], ["N", 0.8256, 0.6512, 0.6211], ["Si", 0.6939, 0.6834, 0.634], ["N", 0.8562, 0.0376, 0.6695], ["Al", 0.661, 0.1697, 0.6346], ["O", 0.8517, 0.6966, 0.9656], ["N", 0.6846, 0.8371, 0.9643], ["Si", 0.0062, 0.8426, 0.9521], ["N", 0.1561, 0.8374, 0.9647], ["Si", 0.6499, 0.3415, 0.6828], ["Si", 0.6127, 0.4204, 0.8346], ["Si", 0.9023, 0.3493, 0.7869], ["O", 0.7228, 0.6351, 0.7199], ["N", 0.9694, 0.8376, 0.8168], ["N", 0.9992, 0.1305, 0.8187], ["Si", 0.3094, 0.8349, 0.949], ["Si", 0.9532, 0.5152, 0.8387], ["O", 0.0248, 0.7145, 0.6632], ["Si", 0.1509, 0.868, 0.6516], ["N", 0.6916, 0.8335, 0.6209], ["N", 0.9227, 0.3341, 0.7182], ["N", 0.4621, 0.9937, 0.963], ["N", 0.6088, 0.6622, 0.9137], ["Si", 0.0528, 0.4712, 0.734], ["O", 0.3469, 0.2224, 0.6187], ["Si", 0.9929, 0.835, 0.8839], ["Si", 0.8367, 0.0072, 0.8818], ["Si", 0.0512, 0.658, 0.7639], ["O", 0.3606, 0.1811, 0.9669], ["O", 0.8366, 0.0023, 0.917], ["N", 0.8857, 0.1747, 0.8709], ["Si", 0.26, 0.4332, 0.8882], ["O", 0.3967, 0.5183, 0.6867], ["Si", 0.4289, 0.8571, 0.6425], ["Al", 0.4139, 0.9237, 0.6959], ["O", 0.1664, 0.8573, 0.6176], ["Al", 0.0383, 0.0538, 0.6811], ["O", 0.0851, 0.6404, 0.7302], ["O", 0.5299, 0.5343, 0.9665], ["Al", 0.2668, 0.5706, 0.8431], ["N", 0.5498, 0.9201, 0.6689], ["O", 0.6477, 0.2011, 0.6695], ["O", 0.0821, 0.9953, 0.7674], ["Si", 0.8379, 0.9961, 0.9507], ["N", 0.751, 0.2426, 0.7684], ["N", 0.8978, 0.6613, 0.7713], ["Si", 0.4528, 0.2763, 0.8885], ["O", 0.1788, 0.5431, 0.671], ["N", 0.8459, 0.682, 0.8763], ["N", 0.9674, 0.9708, 0.869], ["Al", 0.9519, 0.3399, 0.8935], ["Si", 0.4524, 0.2053, 0.7293], ["O", 0.4455, 0.1693, 0.7628], ["O", 0.8361, 0.1317, 0.9668], ["Si", 0.4878, 0.1638, 0.9495], ["Si", 0.7012, 0.9804, 0.6898], ["O", 0.9771, 0.0213, 0.619], ["Si", 0.8314, 0.0119, 0.6341], ["N", 0.5436, 0.2543, 0.8194], ["N", 0.9837, 0.9845, 0.9648], ["N", 0.6336, 0.3154, 0.6193], ["Si", 0.3098, 0.3995, 0.7478], ["N", 0.2027, 0.064, 0.8162], ["O", 0.3176, 0.8521, 0.9154], ["N", 0.1522, 0.3842, 0.8576], ["O", 0.7105, 0.6953, 0.6675], ["N", 0.3751, 0.3175, 0.725], ["Si", 0.3521, 0.3449, 0.6892], ["Si", 0.1143, 0.91, 0.7925], ["Si", 0.7851, 0.5127, 0.8865], ["Si", 0.8125, 0.3892, 0.9416], ["N", 0.1853, 0.7985, 0.7836], ["O", 0.9442, 0.8903, 0.7017], ["O", 0.8273, 0.2788, 0.9215], ["N", 0.0398, 0.4883, 0.7708], ["Si", 0.9917, 0.2522, 0.8413], ["Al", 0.1241, 0.1483, 0.7888], ["N", 0.0066, 0.5215, 0.624], ["Si", 0.0264, 0.9989, 0.8343], ["N", 0.7987, 0.5316, 0.8245]]}, "structure_after_r2scan": {"lattice_angstrom": [[9.228, 5.328, 0.0], [-9.228, 5.328, 0.0], [0.0, 0.0, 46.904]], "sites_fractional": [["Si", 0.9989, 0.5019, 0.586], ["Si", 0.1667, 0.8383, 0.5838], ["Si", 0.9981, 0.0053, 0.5842], ["Si", 0.1668, 0.3436, 0.5863], ["Si", 0.3362, 0.6744, 0.5857], ["Si", 0.3346, 0.1773, 0.5841], ["Si", 0.5051, 0.5046, 0.583], ["Si", 0.6733, 0.8353, 0.5838], ["Si", 0.4986, 0.0004, 0.5826], ["Si", 0.6624, 0.3315, 0.5832], ["Si", 0.8376, 0.6645, 0.5842], ["Si", 0.8294, 0.1635, 0.5836], ["C", 0.1673, 0.6693, 0.5715], ["C", 0.334, 0.0064, 0.5713], ["C", 0.1663, 0.1734, 0.5722], ["C", 0.337, 0.506, 0.5724], ["C", 0.5029, 0.8354, 0.5714], ["C", 0.5005, 0.3385, 0.5695], ["C", 0.6703, 0.6679, 0.5706], ["C", 0.8336, 0.0013, 0.5692], ["C", 0.6647, 0.1669, 0.5699], ["C", 0.8338, 0.4983, 0.571], ["C", 0.9999, 0.8369, 0.5713], ["C", 0.9988, 0.3353, 0.5719], ["Si", 0.1665, 0.6665, 0.5311], ["Si", 0.3334, 0.0015, 0.5306], ["Si", 0.1662, 0.1682, 0.5312], ["Si", 0.3339, 0.5009, 0.5311], ["Si", 0.5004, 0.8332, 0.5307], ["Si", 0.5001, 0.3344, 0.5299], ["Si", 0.6675, 0.6667, 0.5304], ["Si", 0.8332, 1.0, 0.53], ["Si", 0.6664, 0.1666, 0.5302], ["Si", 0.8339, 0.4995, 0.5307], ["Si", 0.9995, 0.8338, 0.5308], ["Si", 0.9998, 0.3336, 0.5312], ["C", 0.1667, 0.5, 0.5173], ["C", 0.3333, 0.8333, 0.5173], ["C", 0.1667, 1.0, 0.5173], ["C", 0.3333, 0.3333, 0.5173], ["C", 0.5, 0.6667, 0.5173], ["C", 0.5, 0.1667, 0.5173], ["C", 0.6667, 0.5, 0.5173], ["C", 0.8333, 0.8333, 0.5173], ["C", 0.6667, 1.0, 0.5173], ["C", 0.8333, 0.3333, 0.5173], ["C", 0.0, 0.6667, 0.5173], ["C", 0.0, 0.1667, 0.5173], ["Si", 0.1667, 0.5, 0.4769], ["Si", 0.3333, 0.8333, 0.4769], ["Si", 0.1667, 1.0, 0.4769], ["Si", 0.3333, 0.3333, 0.4769], ["Si", 0.5, 0.6667, 0.4769], ["Si", 0.5, 0.1667, 0.4769], ["Si", 0.6667, 0.5, 0.4769], ["Si", 0.8333, 0.8333, 0.4769], ["Si", 0.6667, 1.0, 0.4769], ["Si", 0.8333, 0.3333, 0.4769], ["Si", 0.0, 0.6667, 0.4769], ["Si", 0.0, 0.1667, 0.4769], ["C", 0.1667, 0.6667, 0.4635], ["C", 0.3333, 0.0, 0.4635], ["C", 0.1667, 0.1667, 0.4635], ["C", 0.3333, 0.5, 0.4635], ["C", 0.5, 0.8333, 0.4635], ["C", 0.5, 0.3333, 0.4635], ["C", 0.6667, 0.6667, 0.4635], ["C", 0.8333, 0.0, 0.4635], ["C", 0.6667, 0.1667, 0.4635], ["C", 0.8333, 0.5, 0.4635], ["C", 0.0, 0.8333, 0.4635], ["C", 0.0, 0.3333, 0.4635], ["Si", 0.1667, 0.6667, 0.4232], ["Si", 0.3333, 0.0, 0.4232], ["Si", 0.1667, 0.1667, 0.4232], ["Si", 0.3333, 0.5, 0.4232], ["Si", 0.5, 0.8333, 0.4232], ["Si", 0.5, 0.3333, 0.4232], ["Si", 0.6667, 0.6667, 0.4232], ["Si", 0.8333, 0.0, 0.4232], ["Si", 0.6667, 0.1667, 0.4232], ["Si", 0.8333, 0.5, 0.4232], ["Si", 0.0, 0.8333, 0.4232], ["Si", 0.0, 0.3333, 0.4232], ["C", 1.0, 0.5, 0.4099], ["C", 0.1667, 0.8333, 0.4099], ["C", 0.0, 0.0, 0.4099], ["C", 0.1667, 0.3333, 0.4099], ["C", 0.3333, 0.6667, 0.4099], ["C", 0.3333, 0.1667, 0.4099], ["C", 0.5, 0.5, 0.4099], ["C", 0.6667, 0.8333, 0.4099], ["C", 0.5, 1.0, 0.4099], ["C", 0.6667, 0.3333, 0.4099], ["C", 0.8333, 0.6667, 0.4099], ["C", 0.8333, 0.1667, 0.4099], ["Si", 1.0, 0.5, 0.3695], ["Si", 0.1667, 0.8333, 0.3695], ["Si", 0.0, 0.0, 0.3695], ["Si", 0.1667, 0.3333, 0.3695], ["Si", 0.3333, 0.6667, 0.3695], ["Si", 0.3333, 0.1667, 0.3695], ["Si", 0.5, 0.5, 0.3695], ["Si", 0.6667, 0.8333, 0.3695], ["Si", 0.5, 1.0, 0.3695], ["Si", 0.6667, 0.3333, 0.3695], ["Si", 0.8333, 0.6667, 0.3695], ["Si", 0.8333, 0.1667, 0.3695], ["C", 0.1667, 0.6667, 0.3561], ["C", 0.3333, 0.0, 0.3561], ["C", 0.1667, 0.1667, 0.3561], ["C", 0.3333, 0.5, 0.3561], ["C", 0.5, 0.8333, 0.3561], ["C", 0.5, 0.3333, 0.3561], ["C", 0.6667, 0.6667, 0.3561], ["C", 0.8333, 0.0, 0.3561], ["C", 0.6667, 0.1667, 0.3561], ["C", 0.8333, 0.5, 0.3561], ["C", 0.0, 0.8333, 0.3561], ["C", 0.0, 0.3333, 0.3561], ["H", 0.1667, 0.6667, 0.3333], ["H", 0.3333, 0.0, 0.3333], ["H", 0.1667, 0.1667, 0.3333], ["H", 0.3333, 0.5, 0.3333], ["H", 0.5, 0.8333, 0.3333], ["H", 0.5, 0.3333, 0.3333], ["H", 0.6667, 0.6667, 0.3333], ["H", 0.8333, 0.0, 0.3333], ["H", 0.6667, 0.1667, 0.3333], ["H", 0.8333, 0.5, 0.3333], ["H", 0.0, 0.8333, 0.3333], ["H", 0.0, 0.3333, 0.3333], ["Si", 0.9934, 0.493, 0.9984], ["Si", 0.1641, 0.83, 0.0014], ["Si", 0.0005, 0.9979, 0.0006], ["Si", 0.1656, 0.3418, 0.9967], ["Si", 0.3274, 0.6622, 0.9988], ["Si", 0.3348, 0.1661, 0.0005], ["Si", 0.5043, 0.5009, 0.0006], ["Si", 0.6663, 0.8304, 0.0005], ["Si", 0.4932, 0.9937, 0.9998], ["Si", 0.6636, 0.324, 0.9994], ["Si", 0.8309, 0.6655, 0.0013], ["Si", 0.8326, 0.1576, 0.0006], ["C", 0.1617, 0.661, 0.0135], ["C", 0.33, 0.9976, 0.0146], ["C", 0.1671, 0.1696, 0.0113], ["C", 0.3356, 0.5004, 0.0124], ["C", 0.4967, 0.8287, 0.0123], ["C", 0.5013, 0.3328, 0.0135], ["C", 0.6672, 0.666, 0.0146], ["C", 0.833, 0.995, 0.0148], ["C", 0.6647, 0.1593, 0.0133], ["C", 0.8293, 0.4964, 0.0119], ["C", 0.9984, 0.8305, 0.0141], ["C", 0.996, 0.3297, 0.0132], ["Si", 0.1655, 0.6651, 0.0535], ["Si", 0.3327, 0.9996, 0.054], ["Si", 0.1667, 0.1682, 0.0528], ["Si", 0.3333, 0.4998, 0.053], ["Si", 0.499, 0.8323, 0.0532], ["Si", 0.5005, 0.3333, 0.0536], ["Si", 0.6669, 0.6668, 0.0543], ["Si", 0.8332, 0.9991, 0.0542], ["Si", 0.6661, 0.1649, 0.0535], ["Si", 0.8328, 0.499, 0.0532], ["Si", 0.9998, 0.8329, 0.0541], ["Si", 0.9998, 0.3326, 0.0532], ["C", 0.1667, 0.5, 0.067], ["C", 0.3333, 0.8333, 0.067], ["C", 0.1667, 1.0, 0.067], ["C", 0.3333, 0.3333, 0.067], ["C", 0.5, 0.6667, 0.067], ["C", 0.5, 0.1667, 0.067], ["C", 0.6667, 0.5, 0.067], ["C", 0.8333, 0.8333, 0.067], ["C", 0.6667, 1.0, 0.067], ["C", 0.8333, 0.3333, 0.067], ["C", 0.0, 0.6667, 0.067], ["C", 0.0, 0.1667, 0.067], ["Si", 0.1667, 0.5, 0.1074], ["Si", 0.3333, 0.8333, 0.1074], ["Si", 0.1667, 1.0, 0.1074], ["Si", 0.3333, 0.3333, 0.1074], ["Si", 0.5, 0.6667, 0.1074], ["Si", 0.5, 0.1667, 0.1074], ["Si", 0.6667, 0.5, 0.1074], ["Si", 0.8333, 0.8333, 0.1074], ["Si", 0.6667, 1.0, 0.1074], ["Si", 0.8333, 0.3333, 0.1074], ["Si", 0.0, 0.6667, 0.1074], ["Si", 0.0, 0.1667, 0.1074], ["C", 0.1667, 0.6667, 0.1208], ["C", 0.3333, 0.0, 0.1208], ["C", 0.1667, 0.1667, 0.1208], ["C", 0.3333, 0.5, 0.1208], ["C", 0.5, 0.8333, 0.1208], ["C", 0.5, 0.3333, 0.1208], ["C", 0.6667, 0.6667, 0.1208], ["C", 0.8333, 0.0, 0.1208], ["C", 0.6667, 0.1667, 0.1208], ["C", 0.8333, 0.5, 0.1208], ["C", 0.0, 0.8333, 0.1208], ["C", 0.0, 0.3333, 0.1208], ["Si", 0.1667, 0.6667, 0.1611], ["Si", 0.3333, 0.0, 0.1611], ["Si", 0.1667, 0.1667, 0.1611], ["Si", 0.3333, 0.5, 0.1611], ["Si", 0.5, 0.8333, 0.1611], ["Si", 0.5, 0.3333, 0.1611], ["Si", 0.6667, 0.6667, 0.1611], ["Si", 0.8333, 0.0, 0.1611], ["Si", 0.6667, 0.1667, 0.1611], ["Si", 0.8333, 0.5, 0.1611], ["Si", 0.0, 0.8333, 0.1611], ["Si", 0.0, 0.3333, 0.1611], ["C", 1.0, 0.5, 0.1743], ["C", 0.1667, 0.8333, 0.1743], ["C", 0.0, 0.0, 0.1743], ["C", 0.1667, 0.3333, 0.1743], ["C", 0.3333, 0.6667, 0.1743], ["C", 0.3333, 0.1667, 0.1743], ["C", 0.5, 0.5, 0.1743], ["C", 0.6667, 0.8333, 0.1743], ["C", 0.5, 1.0, 0.1743], ["C", 0.6667, 0.3333, 0.1743], ["C", 0.8333, 0.6667, 0.1743], ["C", 0.8333, 0.1667, 0.1743], ["Si", 1.0, 0.5, 0.2147], ["Si", 0.1667, 0.8333, 0.2147], ["Si", 0.0, 0.0, 0.2147], ["Si", 0.1667, 0.3333, 0.2147], ["Si", 0.3333, 0.6667, 0.2147], ["Si", 0.3333, 0.1667, 0.2147], ["Si", 0.5, 0.5, 0.2147], ["Si", 0.6667, 0.8333, 0.2147], ["Si", 0.5, 1.0, 0.2147], ["Si", 0.6667, 0.3333, 0.2147], ["Si", 0.8333, 0.6667, 0.2147], ["Si", 0.8333, 0.1667, 0.2147], ["C", 0.1667, 0.6667, 0.2282], ["C", 0.3333, 0.0, 0.2282], ["C", 0.1667, 0.1667, 0.2282], ["C", 0.3333, 0.5, 0.2282], ["C", 0.5, 0.8333, 0.2282], ["C", 0.5, 0.3333, 0.2282], ["C", 0.6667, 0.6667, 0.2282], ["C", 0.8333, 0.0, 0.2282], ["C", 0.6667, 0.1667, 0.2282], ["C", 0.8333, 0.5, 0.2282], ["C", 0.0, 0.8333, 0.2282], ["C", 0.0, 0.3333, 0.2282], ["H", 0.1667, 0.6667, 0.251], ["H", 0.3333, 0.0, 0.251], ["H", 0.1667, 0.1667, 0.251], ["H", 0.3333, 0.5, 0.251], ["H", 0.5, 0.8333, 0.251], ["H", 0.5, 0.3333, 0.251], ["H", 0.6667, 0.6667, 0.251], ["H", 0.8333, 0.0, 0.251], ["H", 0.6667, 0.1667, 0.251], ["H", 0.8333, 0.5, 0.251], ["H", 0.0, 0.8333, 0.251], ["H", 0.0, 0.3333, 0.251], ["Si", 0.1708, 0.5262, 0.6367], ["Al", 0.5843, 0.1886, 0.7855], ["O", 0.1465, 0.9946, 0.6606], ["N", 0.6823, 0.6618, 0.7884], ["O", 0.6692, 0.855, 0.8749], ["N", 0.6389, 0.2933, 0.7195], ["O", 0.7947, 0.4687, 0.6684], ["O", 0.9907, 0.8154, 0.9184], ["O", 0.3822, 0.1154, 0.8668], ["N", 0.6096, 0.3879, 0.8711], ["O", 0.6863, 0.8325, 0.709], ["N", 0.4584, 0.1512, 0.9152], ["O", 0.4318, 0.5017, 0.7671], ["O", 0.5375, 0.5095, 0.6208], ["O", 0.1769, 0.8709, 0.8765], ["O", 0.1772, 0.2713, 0.7682], ["N", 0.6591, 0.2929, 0.963], ["O", 0.5097, 0.4669, 0.8233], ["Si", 0.6581, 0.6681, 0.9484], ["Si", 0.78, 0.7585, 0.699], ["Si", 0.1511, 0.4723, 0.9512], ["O", 0.1736, 0.3893, 0.6205], ["Al", 0.7429, 0.6327, 0.7539], ["O", 0.3852, 0.0398, 0.711], ["Si", 0.7514, 0.2198, 0.7295], ["O", 0.6642, 0.0512, 0.7154], ["O", 0.4954, 0.9894, 0.6189], ["O", 0.3411, 0.3173, 0.8946], ["N", 0.9829, 0.4675, 0.9611], ["O", 0.309, 0.8673, 0.6625], ["Al", 0.376, 0.0638, 0.8307], ["N", 0.4952, 0.3304, 0.6698], ["Si", 0.2809, 0.7398, 0.8103], ["O", 0.1847, 0.2276, 0.6829], ["Si", 0.5633, 0.6987, 0.8896], ["Si", 0.5002, 0.5798, 0.7989], ["Al", 0.3365, 0.9781, 0.895], ["O", 0.3629, 0.7327, 0.7082], ["N", 0.3856, 0.6436, 0.8113], ["Si", 0.908, 0.5729, 0.6443], ["N", 0.7991, 0.1311, 0.619], ["O", 0.7766, 0.4797, 0.922], ["N", 0.926, 0.3286, 0.8235], ["Si", 0.8305, 0.6544, 0.8024], ["N", 0.1502, 0.4141, 0.9167], ["N", 0.9254, 0.4795, 0.8743], ["N", 0.3307, 0.6848, 0.6234], ["Si", 0.2997, 0.5719, 0.6974], ["O", 0.382, 0.9046, 0.8229], ["N", 0.2939, 0.6558, 0.9617], ["Si", 0.5019, 0.3325, 0.6339], ["N", 0.3958, 0.5924, 0.8776], ["N", 0.1429, 0.6189, 0.8328], ["O", 0.2209, 0.4591, 0.727], ["N", 0.8277, 0.6438, 0.621], ["Si", 0.6978, 0.6777, 0.6341], ["N", 0.8592, 0.0278, 0.6694], ["Al", 0.6599, 0.1599, 0.6348], ["O", 0.8352, 0.6849, 0.9642], ["N", 0.6861, 0.8284, 0.9635], ["Si", 0.0059, 0.8324, 0.9518], ["N", 0.1536, 0.8261, 0.9641], ["Si", 0.6533, 0.331, 0.6834], ["Si", 0.6129, 0.3936, 0.8328], ["Si", 0.8983, 0.3249, 0.7883], ["O", 0.7233, 0.6172, 0.7186], ["N", 0.9679, 0.8097, 0.8155], ["N", 0.0071, 0.1096, 0.8202], ["Si", 0.3102, 0.822, 0.9497], ["Si", 0.9586, 0.5026, 0.8374], ["O", 0.0281, 0.7054, 0.6631], ["Si", 0.1557, 0.8594, 0.6521], ["N", 0.698, 0.8276, 0.6204], ["N", 0.9189, 0.3023, 0.7175], ["N", 0.4611, 0.9833, 0.9633], ["N", 0.642, 0.6537, 0.9139], ["Si", 0.0471, 0.4399, 0.7339], ["O", 0.3488, 0.2211, 0.6183], ["Si", 0.0127, 0.8091, 0.8844], ["Si", 0.8417, 0.9837, 0.8826], ["Si", 0.0509, 0.6312, 0.7629], ["O", 0.3631, 0.1741, 0.9663], ["O", 0.8455, 0.9906, 0.9174], ["N", 0.8985, 0.1551, 0.8721], ["Si", 0.2666, 0.4191, 0.8898], ["O", 0.3984, 0.5048, 0.687], ["Si", 0.4296, 0.8473, 0.6426], ["Al", 0.426, 0.9137, 0.697], ["O", 0.1699, 0.8498, 0.6178], ["Al", 0.0409, 0.0427, 0.6813], ["O", 0.0806, 0.6089, 0.7291], ["O", 0.5378, 0.5271, 0.9661], ["Al", 0.2749, 0.5573, 0.8444], ["N", 0.554, 0.9074, 0.668], ["O", 0.6498, 0.1911, 0.6696], ["O", 0.0898, 0.974, 0.7672], ["Si", 0.8375, 0.986, 0.9511], ["N", 0.7496, 0.2162, 0.7687], ["N", 0.8974, 0.6353, 0.7695], ["Si", 0.454, 0.2585, 0.8886], ["O", 0.182, 0.531, 0.671], ["N", 0.9068, 0.6318, 0.8726], ["N", 0.9557, 0.9213, 0.8687], ["Al", 0.973, 0.3217, 0.8955], ["Si", 0.454, 0.1889, 0.7294], ["O", 0.4467, 0.1495, 0.7626], ["O", 0.8396, 0.126, 0.9662], ["Si", 0.4901, 0.1531, 0.9502], ["Si", 0.7034, 0.9662, 0.6896], ["O", 0.9808, 0.0201, 0.6185], ["Si", 0.8346, 0.0063, 0.6341], ["N", 0.5446, 0.2258, 0.8195], ["N", 0.9861, 0.9748, 0.9638], ["N", 0.632, 0.3049, 0.619], ["Si", 0.3069, 0.376, 0.748], ["N", 0.2017, 0.0331, 0.8166], ["O", 0.3258, 0.8385, 0.916], ["N", 0.1549, 0.3722, 0.8594], ["O", 0.7119, 0.6859, 0.6674], ["N", 0.3763, 0.3001, 0.7248], ["Si", 0.3538, 0.3314, 0.6895], ["Si", 0.1168, 0.884, 0.792], ["Si", 0.7714, 0.4816, 0.8877], ["Si", 0.816, 0.3759, 0.9421], ["N", 0.186, 0.7712, 0.7824], ["O", 0.948, 0.8777, 0.7012], ["O", 0.8322, 0.2742, 0.9194], ["N", 0.034, 0.4593, 0.7705], ["Si", 0.9995, 0.2336, 0.8422], ["Al", 0.1271, 0.1233, 0.7894], ["N", 0.0086, 0.5146, 0.6237], ["Si", 0.0249, 0.9681, 0.8342], ["N", 0.7976, 0.5025, 0.822]]}, "definitions": "The barrier for holes is the channel's valence edge less the insulator's, and that for electrons is the insulator's conduction edge less the channel's. By our own rule, the glass's valence edge passes over one filled level for every 20 anions, which in oxides usually puts it 0.2 to 0.7 eV under the highest, and with nitrogen can put it further. Its conduction edge passes over up to as many empty levels that are spread over fewer than ten atoms.", "run_times": ["r²SCAN and HSE06 on the channel's crystal (8 atoms): 8 s on 16 vCPUs (Intel Xeon).", "melt, quench and vibrations of the glass with PET-MAD, 6 runs (126 atoms): 1,090 to 1,171 s each on 4 vCPUs (Intel Xeon).", "r²SCAN relaxation of the glass in the DFT code, 5 runs (126 atoms): 115 to 308 s each on 16 vCPUs (AMD EPYC, Intel Xeon).", "levels of the glass in the DFT code, once with HSE06 and twice with dielectric-dependent PBE0, 5 runs (126 atoms): 149 to 231 s each on 16 vCPUs (AMD EPYC).", "r²SCAN relaxation of the glass in the DFT code, with no result: 765 s on 16 vCPUs (Intel Xeon).", "melt and quench of the insulator on the channel with PET-MAD, 10 runs (301 atoms): 784 to 2,051 s each on 16 vCPUs (AMD EPYC, Intel Xeon).", "r²SCAN relaxation of the stack in the DFT code, 10 runs (397 atoms): 157 to 640 s each on 16 vCPUs (AMD EPYC, Intel Xeon)."]}